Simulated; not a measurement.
{"formula": "MoS2", "space_group": "R3m", "property": "point defect", "of": {"defect": "interstitial H"}, "method": {"name": "r²SCAN+rVV10 supercell at one k-point, searched from several starting structures in PBEsol, corrected for its size, and set against HSE06's band edges, with the energies of the states that are stable or nearly so from a larger supercell of 96 atoms", "program": "VASP 6.6.1, with our DFT code for the band edges and the permittivity, and pydefect 0.10.1 for the correction", "known_error": "This sort of defect wasn't checked systematically, but donors' levels deeper than 0.1 eV were 0.4 eV from measured ones on average, and anion vacancies' 0.6 eV; formation energies were 0.5 eV off for Schottky and Frenkel pairs, nearly all in halides, and a like calculation of neutral oxygen vacancies was 0.8 eV off; those tests had no larger supercell."}, "notes": ["Charges from +1 to −1 were calculated, in a supercell of 48 atoms whose images lie 9.6 Å apart. There, at one mean-value k-point, away from Γ, VASP relaxed 21 defect structures with PBEsol, and then, with r²SCAN+rVV10, the best at each charge that the defect held. A relaxation stops, often at its first step in the second functional, once it is predicted to gain under 4 meV more in the first or 8 meV in the second, and that gain is counted. One that runs out of steps may have up to 50 meV left. The size correction (after Kumagai and Oba) uses a static permittivity of 5.9 to 15.0 by axis.", "H₂ is taken as no richer than at 1000 K and 1 bar, and all else is at 0 K. Steam and hydrogen's other gaseous compounds are counted only as solids at 0 K, so in a crystal that hydrogen reduces easily the true formation energy is higher."], "caution": "Some of these results are doubtful; see the notes after them.", "structure": {"cell": {"a": 3.175, "c": 18.582}, "sites": [["Mo", "3a", 0, 0, 0], ["S", "3a", 0, 0, 0.2497], ["S", "3a", 0, 0, 0.417]], "relaxed_in": "r²SCAN+rVV10", "starting_structure": "a measured one from the Crystallography Open Database"}, "values": {"host_band_gap_eV": 1.42, "stable_charges": [1, 0, -1], "transition_levels": [{"charges": "+1/0", "above_valence_band_eV": 0.94, "below_conduction_band_eV": 0.48}, {"charges": "0/-1", "above_valence_band_eV": 1.14, "below_conduction_band_eV": 0.28}], "formation_energy_with_fermi_level_at_valence_band_top_eV": {"+1": 1.35, "0": 2.29, "-1": 3.44}, "formation_energy_with_fermi_level_in_mid_gap_eV": 2.06, "growth_for_these_energies": {"favours_the_defect": "most", "chemical_potentials_from_elements_at_0_K_eV": {"H": -0.71}, "in_equilibrium_with": ["H₂ gas at 1000 K and 1 bar"]}, "unpaired_electrons": {"+1": 0, "0": 1, "-1": 0}, "capture_of_a_carrier": {"charge_before": 0, "captures": "hole", "zero_phonon_line_eV": 0.94, "relaxation_energy_eV": 0.55, "mean_phonon_energy_meV": null, "huang_rhys_factor": null, "classical_barrier_to_nonradiative_capture_eV": null, "emission_peak_if_radiative_eV": null, "emission_width_at_300_K_eV": null}}, "ground_state": {"method": "r²SCAN+rVV10", "program": "our DFT code", "energy_above_hull_meV_per_atom": 0, "magnetic_order": "none"}, "notes_on_the_results": {"notes": ["Aligned by the mean electrostatic potential, HSE06's valence-band top lies 0.28 eV below r²SCAN+rVV10's, and its conduction-band bottom 0.10 eV above r²SCAN+rVV10's, whose gap is 1.04 eV with the supercell's settings. Unless it is said below, a deep level stays put while those edges move, so its depth changes by that edge's shift.", "With r²SCAN+rVV10, VASP also relaxed the states that are stable or nearly so in a larger supercell, of 96 atoms whose images lie 12.7 Å apart, and corrected them likewise. That changed their energies by +0.02 eV at +1, +0.03 eV at 0 and +0.09 eV at −1. The results include those changes, while the structures, the relaxation that follows a capture and any other state's energy are the first cell's. Counting from the valence-band top, the first cell alone gave (+1/0) at 0.93 eV; (0/−1) at 1.09 eV.", "At a charge of +1, it has 1 S at 1.38 Å. At a charge of 0, with one unpaired electron and 62% of the atoms' spin on one Mo, it has 1 S at 1.39 Å. At a charge of −1, it has 1 S at 1.42 Å.", "At a charge of 0 the defect can capture a hole from the valence-band top, which frees 0.94 eV. The atoms then rearrange, by 3.2 amu^½ Å in mass-weighted distance, and give 0.55 eV to phonons, so the emission peaks at 0.39 eV. An atom moves by 1.5 Å or more, so that distance is too long if a like site lies nearer. By the forces that set off that motion, the phonons' mean energy is 40 meV, and so the Huang–Rhys factor is 14. That makes the band 0.35 eV wide at half its height in the cold, and 0.43 eV at 300 K. The two states' parabolas cross 0.07 eV up, which is the classical barrier to capture without light. Any error in HSE06's gap passes into these energies. One pair of parabolas doesn't describe so long a move, so the phonons' energy, the Huang–Rhys factor and the barrier can't be trusted. By these energies so much of what the capture frees goes to phonons that it would hardly give light, so its peak and width are only for information. In our tests in GaN, this method's emission peaks were 0.15 to 0.9 eV too low.", "H is bonded at −1 as it is at +1, so it isn't a hydride there, and the two electrons are on the host.", "The charge 0 is stable by only 0.10 eV, which is within this method's error, so it may not be stable at all. Only its likeliest places were calculated, so a lower one may have been missed. Only the nearest neighbours are listed, so longer bonds may be left out.", "The remaining notes are on the crystal's structure and ground state.", "At its size, the gap in r²SCAN+rVV10 is typically 20 to 40% too narrow, by our tests, and can be under half the real one."]}, "run_times": {"this_property": ["Our DFT code, r²SCAN single point, 2 runs (3 atoms): 2 s (196 k-points) and 3 s (722 k-points) on 4 vCPUs (AMD EPYC).", "Our DFT code, r²SCAN single point with band energies, 3 runs (3 atoms): from 6 s (196 k-points, bands at 38 k-points) to 9 s (196 k-points, bands at 151 k-points) on 4 vCPUs (AMD EPYC), summing to 23 s.", "Our DFT code, HSE06 single point with band energies (3 atoms, 432 k-points, bands at 2 k-points): 18 s on 16 vCPUs (AMD EPYC).", "Our DFT code, r²SCAN DFPT Γ-point phonons, permittivity and Born charges with their ground state (3 atoms, 338 k-points, further k-points of its own for the field's response): 28 s on 4 vCPUs (AMD EPYC).", "pydefect, finite-size charge corrections, 25 runs: 2 to 3 s each on 4 vCPUs, summing to 52 s.", "Its runs, timed or not, include those on the perfect crystal, and any on an element, but not those behind its hull of competing phases."]}}